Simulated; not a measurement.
{"formula": "Ni7ZnAs2", "space_group": "I4/mmm", "property": "optical response and colour of a metal", "method": {"name": "r²SCAN", "program": "dft", "known_error": "In our tests on 21 metals, its reflectance near 633 nm missed the measured one by 4 percentage points in the median, but by 19 to 28 in copper, TiN and AuAl₂, and in an earlier test by 38 in VN."}, "notes": ["The spectrum is that of independent particles, without local fields or spin–orbit coupling. The free electrons' damping isn't calculated, but taken as 0.1 eV. The transitions between bands are smeared by 0.1 eV, and their lifetimes, which would smooth peaks and dips, are left out.", "A reflectance is a flat surface's at normal incidence, and the colour is that of its mirror reflection in daylight. They and ε are means over polarisations. The film is free-standing and has that mean ε, and the sunlight is AM1.5G. The sphere is far smaller than the wavelength, and a value for a range is a mean over photon energy.", "The lowest plasmon is taken as the first energy at which ε₁ rises through zero with an ε₂ under 2, or under 5 if that zero is sharp. The strongest peak of energy loss can lie far higher. Over 8 eV ε₁ often grazes zero, so the plasmon can be many eV wide, and another zero could have counted. Its energy hasn't been tested against measurement."], "values": {"unscreened_plasma_energy_of_free_electrons_eV": 4.05, "least_unscreened_plasma_energy_over_polarisations_eV": 3.78, "polarisation_of_plasmon_and_onset": "along c", "lowest_plasmon_eV": 17.08, "interband_onset_eV": null, "reflectance_percent": {"450 nm": 52, "550 nm": 60, "633 nm": 64, "650 nm": 64}, "permittivity_at_633_nm": {"ε1": -8.9, "ε2": 19}, "interband_ε2": {"0.5 eV": 74, "0.75 eV": 52, "1 eV": 49, "1.25 eV": 33, "1.5 eV": 26, "2 eV": 18, "3 eV": 10, "5 eV": 5.4}, "plasmonic_quality_−ε1/ε2_at_633_nm": 0.46, "colour_CIELAB": {"L*": 82, "a*": 0, "b*": 7, "C*": 7}, "sunlight_absorbed_by_an_opaque_piece_percent": 36, "daylight_through_a_10_nm_film_percent": 27, "width_of_hyperbolic_range_eV": 0.0, "absorption_of_a_small_sphere_in_water_um2_per_um3": {"400 to 700 nm": 20, "700 to 1350 nm": 4.4}, "mean_interband_ε2_from_800_to_2500_nm": 44}, "structure": {"cell": {"a": 3.654, "c": 18.413}, "sites": [["Ni", "2a", 0, 0, 0], ["Ni", "4d", 0, 0.5, 0.25], ["Ni", "8g", 0, 0.5, 0.0925], ["Zn", "2b", 0, 0, 0.5], ["As", "4e", 0, 0, 0.1694]], "relaxed_in": "r²SCAN", "starting_structure": "a calculated one from the Alexandria database"}, "ground_state": {"method": "r²SCAN", "program": "dft", "energy_above_hull_meV_per_atom": 29, "magnetic_order": "none"}, "notes_on_the_results": {"notes": ["The free electrons' plasma energy is 4.05 eV (3.8 across c and 4.5 along c). The plasmon is given for light polarised along c, where the crystal conducts best. That polarisation's ε₁ first rises through zero at 5.10 eV, but with an ε₂ of 4.1 that is too damped to count as a plasmon. With such a loss a zero counts only if its width is under a fifth of its energy, and this one's width is 1.40 eV. The lowest zero that is sharp, or has little loss, is the plasmon at 17.08 eV.", "Up to 8 eV, the mean ε₂ of the transitions between bands has a local peak of 6.4 at 6.0 eV. For light polarised along c, the ε₂ of the transitions between bands is already over 1 at 0.3 eV, the lowest energy that is looked at, so no onset is given. A clear window, in which it stays under 1 just above the plasmon, is looked for only where the plasmon lies under 5 eV.", "At 633 nm, depending on the polarisation, it reflects 62% across c and 67% along c, a contrast of 5 points.", "Between 0.5 and 5 eV, a small sphere of it in water absorbs with its most prominent peak at 4.56 eV, where its cross-section for each volume is 75 μm² per μm³ and ε is −2.7 + 5.1i for the polarisation that absorbs most. The sphere's plasmon needs ε₁ near −3.5 and a small ε₂.", "From 4.58 eV to 5.10 eV, ε₁ is negative for one polarisation and positive for another, and that is the widest of several such stretches. But to count as hyperbolic it has to be larger in size than ε₂ in both, and no such range is 0.05 eV wide. Within that stretch it comes nearest at 4.92 eV, where ε is 1.2 + 5.8i across c and −1.0 + 4.5i along c."]}, "run_times": {"this_property": ["r²SCAN single point with independent-particle optics (10 atoms, 576 k-points, 161 bands, k·p interpolation between the k-points): 2.9 min on 4 vCPUs (AMD EPYC)."]}}